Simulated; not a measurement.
{"formula": "Ba3Sr", "space_group": "P2/m", "property": "electric field gradients and quadrupole couplings", "method": {"name": "r²SCAN", "program": "dft", "known_error": "In our tests on 74 crystals, none a known magnet or with a U, 83 quadrupole couplings lay typically 10% from the measured ones, but small ones can be far off, and in four salts with nearly degenerate d orbitals Fe's Mössbauer splittings were mostly 1.6 to 3 times too large."}, "notes": ["The gradients are for atoms at rest. Vzz is the tensor's principal value of largest size. A coupling is the size of eQVzz/h, for the isotope's tabulated quadrupole moment Q (Stone, IAEA, INDC(NDS)-0833, 2021). A site's number counts its element's sites in the structure's order.", "The gradients are those of the magnetic state, whose order, uneven filling of the orbitals or slight distortion can give a site a gradient or an asymmetry that the structure's symmetry forbids. Where it makes a site's atoms differ, the largest is given. An NQR line leaves out the hyperfine field of that order, which would split it."], "caution": "Some of these results are doubtful; see the notes after them.", "structure": {"cell": {"a": 4.338, "b": 7.161, "c": 16.474, "beta": 96.17}, "sites": [["Ba", "2m", 0.2921, 0, 0.7531], ["Ba", "2n", 0.0833, 0.5, 0.3747], ["Ba", "2n", 0.3687, 0.5, 0.1231], ["Sr", "1a", 0, 0, 0], ["Sr", "1g", 0.5, 0, 0.5]], "relaxed_in": "r²SCAN", "starting_structure": "a calculated one from the Alexandria database"}, "values": {"sites": {"Ba1": {"Vzz_1e21_V_per_m2": -4.07, "asymmetry": 0.05, "isotope": "137Ba", "quadrupole_coupling_size_MHz": 23.2, "highest_NQR_line_MHz": 11.6}, "Ba2": {"Vzz_1e21_V_per_m2": 1.14, "asymmetry": 0.56, "isotope": "137Ba", "quadrupole_coupling_size_MHz": 6.52, "highest_NQR_line_MHz": 3.43}, "Ba3": {"Vzz_1e21_V_per_m2": -2.03, "asymmetry": 0.45, "isotope": "137Ba", "quadrupole_coupling_size_MHz": 11.6, "highest_NQR_line_MHz": 5.99}, "Sr1": {"Vzz_1e21_V_per_m2": -1.61, "asymmetry": 0.07, "isotope": "87Sr", "quadrupole_coupling_size_MHz": 11.9, "highest_NQR_line_MHz": 1.98}, "Sr2": {"Vzz_1e21_V_per_m2": 0.89, "asymmetry": 0.53, "isotope": "87Sr", "quadrupole_coupling_size_MHz": 6.58, "highest_NQR_line_MHz": 1.07}}}, "ground_state": {"method": "r²SCAN", "program": "dft", "energy_above_hull_meV_per_atom": 0, "magnetic_order": "antiferromagnetic"}, "notes_on_the_results": {"notes": ["At Sr1 and Sr2, a coarser mesh of k-points may change the gradient by up to a quarter, or by 0.04 × 10²¹ V/m² where it is small.", "The remaining notes are on the crystal's structure and ground state.", "The crystal's relaxation began in space group P2/m with 4 atoms in the primitive cell, and didn't keep that symmetry.", "DFT often gives a metal weak moments that the real one lacks, so this one's may not be real.", "Against the structure on which the magnetic orders were first compared, the lowest one's relaxation strains the crystal by up to 3.3% and shifts atoms by up to 0.19 Å."]}, "run_times": {"this_property": ["r²SCAN single point with electric field gradients, 2 runs (16 atoms, spin-polarised): 14 min (90 k-points) and 42 min (192 k-points) on 16 vCPUs."]}}